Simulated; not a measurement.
{"formula": "LaNi2Zn3", "space_group": "P6/mmm", "property": "plasma frequency and Fermi velocity", "method": {"name": "r²SCAN", "program": "The DFT code and BoltzTraP2 26.3.1", "known_error": "In our tests on 28 metals, its plasma frequencies missed the measured ones by 13% in the median and were mostly too high, most of all in the magnets Fe and FeSn, at 1.7 and 2.6 times the measured."}, "notes": ["BoltzTraP2 interpolated the bands from 432 irreducible k-points. The sums over the Fermi surface are at 300 K, without spin–orbit coupling. The plasma frequency is Drude's, unscreened. All electrons are taken to have one mean free path λ, which isn't calculated. Correlations that make electrons heavier are left out."], "caution": "The crystal's structure or ground state is in some doubt; see the notes after the results.", "values": {"plasma_frequency_eV": 5.09, "rms_fermi_velocity_1e5_m_per_s": 4.86, "resistivity_times_mean_free_path_1e-16_ohm_m2": 10.4, "lowest_plasma_frequency_eV": 3.89, "highest_plasma_frequency_eV": 6.88, "resistivity_times_mean_free_path_along_best_axis_1e-16_ohm_m2": 6.15, "resistivity_times_mean_free_path_along_worst_axis_1e-16_ohm_m2": 15.9}, "structure": {"cell": {"a": 5.266, "c": 4.031}, "sites": [["La", "1a", 0, 0, 0], ["Ni", "2c", "1/3", "2/3", 0], ["Zn", "3g", 0.5, 0, 0.5]], "relaxed_in": "r²SCAN", "starting_structure": "a calculated one from the Materials Project"}, "ground_state": {"method": "r²SCAN", "program": "dft", "energy_above_hull_meV_per_atom": 14, "magnetic_order": "none"}, "notes_on_the_results": {"notes": ["The plasma frequency is 3.89 eV in the ab plane and 6.88 along c, with a root mean square of 5.09. On their own k-mesh, these sums have 0.68 states per eV and atom at the Fermi level.", "The resistivity times λ is 15.9 × 10⁻¹⁶ Ω m² in the ab plane and 6.15 along c, with a harmonic mean of 10.4.", "The remaining notes are on the crystal's structure and ground state.", "The crystal lies 14 meV per atom above another structure of this formula, one built by analogy with a form of CaNi₂Zn₃, in space group P6/mmm too but with its atoms arranged differently."]}, "run_times": {"this_property": ["r²SCAN single point with band energies, 4 runs (6 atoms, 640 k-points): from 13 s (bands at 84 k-points) to 27 s (bands at 320 k-points) on 4 vCPUs (AMD EPYC), summing to 76 s.", "r²SCAN single point with band energies (6 atoms, 640 k-points, bands at 432 k-points): 10 s on 16 vCPUs (AMD EPYC).", "BoltzTraP2, band interpolation and Boltzmann transport, 3 runs (6 atoms, 4 bands): from 6 s (84 irreducible k-points) to 9 s (432 irreducible k-points) on 4 vCPUs (AMD EPYC), summing to 22 s.", "Together these used 9.2 vCPU-minutes."]}}